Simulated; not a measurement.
{"formula": "CePtSn", "space_group": "Pnma", "property": "a calculation that gave no result", "of": {"calculation": "magnetocrystalline anisotropy", "settings": {"functional": "r2SCAN", "self-consistent": false}}, "method": {"name": "magnetocrystalline anisotropy, for the crystal as relaxed in r²SCAN", "program": "dft"}, "notes": ["The remaining notes are on the crystal's structure and ground state.", "r²SCAN leaves the 4f electron of trivalent Ce at the Fermi level, which can make an insulator a metal. A partly filled 4f shell has several states in r²SCAN, and a calculation can end in one that is up to 0.1 eV per atom above the lowest.", "r²SCAN can give a metal moments that are too large, or that the real one lacks, and can choose the wrong order."], "caution": "The crystal's structure or ground state is in some doubt; see the notes after the results.", "structure": {"cell": {"a": 7.489, "b": 4.658, "c": 8.039}, "sites": [["Ce", "4c", 0.0131, 0.25, 0.1977], ["Pt", "4c", 0.2861, 0.25, 0.9112], ["Sn", "4c", 0.1764, 0.25, 0.5842]], "relaxed_in": "r²SCAN", "starting_structure": "a measured one from the Crystallography Open Database"}, "ground_state": {"method": "r²SCAN", "program": "dft", "energy_above_hull_meV_per_atom": 0, "magnetic_order": "antiferromagnetic", "kind_of_order_is_decided_in_this_method": false}, "notes_on_the_results": {"notes": ["The anisotropy is not settled, since the spins' response to spin–orbit coupling could not be solved.", "The remaining notes are on the crystal's structure and ground state.", "The crystal's relaxation began in space group Pna2_1 with 12 atoms in the primitive cell, and ended within 0.03 Å of the higher symmetry of space group Pnma.", "The magnetic order is undecided, since the lowest states are too close to rank with confidence."]}, "run_times": {"this_calculation": ["r²SCAN single point with force-theorem magnetic anisotropy, stopped by an error (24 atoms, 80 k-points, spin-polarised): 3.3 min on 16 vCPUs (AMD EPYC)."]}}